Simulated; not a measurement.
{"formula": "Ni2FeSbO6", "space_group": "R3", "property": "Bader charges", "method": {"name": "r²SCAN+U (U = 2.4 eV on Ni and 2.5 eV on Fe), with Bader's analysis of the density", "program": "our DFT code", "known_error": "In our tests on over 100 crystals, our DFT code's and VASP's mean charges of an element differed by 0.01 e in the median, and by about 0.3 e at most, in perchlorates, where our DFT code's match a calculation with all the electrons."}, "notes": ["A Bader charge is not an oxidation state: in a salt it's usually smaller, and in an alloy it also counts how the atoms share the space.", "Our own script averages the atoms' charges, and gives any maximum of the density on a bond between two like atoms of a non-metal or metalloid to those atoms.", "The values leave out spin–orbit coupling.", "The remaining notes are on the crystal's structure and ground state.", "In our tests on oxides, the gap in r²SCAN with a U missed measured ones by 0.5 eV on average, and was about as often too wide as too narrow.", "r²SCAN+U can choose the wrong magnetic order, or give one to a crystal that really has none."], "values": {"mean_charges_e": {"Ni": 1.33, "Fe": 1.96, "Sb": 3.03, "O": -1.27}, "mean_basin_volumes_Å3": {"Ni": 8.8, "Fe": 7.8, "Sb": 9.0, "O": 11.7}}, "structure": {"cell": {"a": 5.121, "c": 13.84}, "sites": [["Ni", "3a", 0, 0, 0], ["Ni", "3a", 0, 0, 0.4944], ["Fe", "3a", 0, 0, 0.2048], ["Sb", "3a", 0, 0, 0.6981], ["O", "9b", 0.0356, 0.3519, 0.7664], ["O", "9b", 0.0374, 0.6773, 0.2686]], "relaxed_in": "r²SCAN+U (U = 2.4 eV on Ni and 2.5 eV on Fe)", "starting_structure": "a calculated one from the Alexandria database"}, "ground_state": {"method": "r²SCAN+U", "program": "our DFT code", "energy_above_hull_meV_per_atom": 21, "magnetic_order": "antiferromagnetic"}, "run_times": {"this_property": ["Our DFT code, r²SCAN+U single point with Bader charges (20 atoms, 242 k-points, spin-polarised): 41 s on 16 vCPUs (AMD EPYC)."]}}